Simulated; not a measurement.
{"formula": "CdAsP", "space_group": "I2_12_12_1", "property": "Seebeck coefficient against doping and temperature", "of": {"carriers": "electrons"}, "method": {"name": "Boltzmann equation at a constant relaxation time, on r²SCAN's bands with spin–orbit coupling", "program": "The DFT code and BoltzTraP2 26.3.1", "known_error": "In our tests on 18 doped crystals with gaps under 1 eV in r²SCAN, it missed 76 measured coefficients by 24 μV/K in the median, and nine in ten by under 100."}, "notes": ["BoltzTraP2 interpolated the bands from 452 k-points that symmetry leaves distinct, and misses further points near the edges by about 1 meV.", "Each mass is that of one parabolic band with as many electrons and the same conductivity or Seebeck coefficient. Those are of the electrons alone, and count the undoped crystal's own among them.", "The values without an axis are for grains of all orientations side by side.", "While one sign of carrier conducts, the coefficient depends on how the relaxation time changes with energy, and not on its length. The second set of values has scattering in proportion to the density of states, which in doped crystals missed measurements by more, nearly always falling short, and sometimes had the wrong sign.", "Doping only moves the Fermi level in the static crystal's bands, which is crude at 10²¹ per cm³. Phonon drag and polarons are left out, and whether the crystal can be so doped or so heated isn't calculated."], "caution": "Some of these results are doubtful; see the notes after them.", "structure": {"cell": {"a": 4.594, "b": 7.627, "c": 8.175}, "sites": [["Cd", "4a", 0.1351, 0, 0.25], ["As", "4b", 0.25, 0.5579, 0], ["P", "4c", 0, 0.25, 0.6711]], "relaxed_in": "r²SCAN", "starting_structure": "a calculated one from the Materials Project"}, "values": {"net_doping_per_cm3": [1e+18, 1e+19, 1e+20, 1e+21], "seebeck_coefficient_microvolt_per_K": {"300 K": [-376, -190, -71, null], "600 K": [-483, -290, -128, null], "900 K": [-471, -350, -172, null]}, "seebeck_coefficient_with_scattering_by_density_of_states_microvolt_per_K": {"300 K": [-320, -140, -39, null], "600 K": [-414, -223, -77, null], "900 K": [-449, -279, -112, null]}, "seebeck_coefficient_by_axis_microvolt_per_K": {"a": {"300 K": [-373, -187, -65, null], "600 K": [-474, -280, -120, null], "900 K": [-476, -340, -164, null]}, "b": {"300 K": [-389, -207, -88, null], "600 K": [-515, -322, -148, null], "900 K": [-458, -378, -191, null]}, "c": {"300 K": [-380, -196, -81, null], "600 K": [-497, -305, -139, null], "900 K": [-466, -364, -182, null]}}, "conductivity_over_relaxation_time_1e18_per_ohm_m_s": {"300 K": [0.11, 1.0, 11, null], "600 K": [0.1, 1.1, 10, null], "900 K": [0.12, 1.0, 10, null]}, "conductivity_over_relaxation_time_by_axis_1e18_per_ohm_m_s": {"a": {"300 K": [0.23, 2.3, 21, null], "600 K": [0.22, 2.1, 20, null], "900 K": [0.24, 2.0, 19, null]}, "b": {"300 K": [0.029, 0.3, 4.3, null], "600 K": [0.035, 0.36, 4.5, null], "900 K": [0.05, 0.41, 4.6, null]}, "c": {"300 K": [0.059, 0.59, 7.0, null], "600 K": [0.064, 0.64, 7.1, null], "900 K": [0.081, 0.68, 7.1, null]}}, "undoped_seebeck_coefficient_microvolt_per_K": {"600 K": -293, "900 K": -218}, "undoped_seebeck_coefficient_with_scattering_by_density_of_states_microvolt_per_K": {"600 K": -647, "900 K": -449}, "undoped_seebeck_coefficient_by_axis_microvolt_per_K": {"a": {"600 K": -402, "900 K": -286}, "b": {"600 K": -5, "900 K": -71}, "c": {"600 K": -173, "900 K": -143}}, "undoped_conductivity_over_relaxation_time_1e18_per_ohm_m_s": {"600 K": 0.002, "900 K": 0.057}, "undoped_conductivity_over_relaxation_time_by_axis_1e18_per_ohm_m_s": {"a": {"600 K": 0.0038, "900 K": 0.1}, "b": {"600 K": 0.00089, "900 K": 0.027}, "c": {"600 K": 0.0013, "900 K": 0.04}}, "undoped_carriers_of_each_sign_per_cm3": {"600 K": 1.3e+16, "900 K": 3.8e+17}, "fermi_level_above_the_conduction_band_bottom_eV": {"300 K": [-0.05, 0.03, 0.18, null], "600 K": [-0.15, -0.02, 0.16, null], "900 K": [-0.27, -0.1, 0.13, null]}, "conductivity_mass_in_electron_masses": {"300 K": [0.27, 0.27, 0.26, null], "600 K": [0.27, 0.27, 0.27, null], "900 K": [0.27, 0.27, 0.27, null]}, "seebeck_mass_in_electron_masses": {"300 K": [0.4, 0.41, 0.53, null], "600 K": [0.46, 0.47, 0.53, null], "900 K": [0.5, 0.51, 0.54, null]}, "highest_power_factor_over_relaxation_time_1e10_W_per_m_K2_s": {"300 K": 5.4, "600 K": 17, "900 K": 33}, "doping_at_that_power_factor_per_cm3": {"300 K": 9e+19, "600 K": 1e+20, "900 K": 2e+20}, "seebeck_coefficient_at_that_power_factor_microvolt_per_K": {"300 K": -76, "600 K": -113, "900 K": -123}, "with_a_coefficient_of_at_least_100_microvolt_per_K": {"highest_power_factor_over_relaxation_time_1e10_W_per_m_K2_s": {"300 K": 5.1}, "doping_at_that_power_factor_per_cm3": {"300 K": 5e+19}, "seebeck_coefficient_at_that_power_factor_microvolt_per_K": {"300 K": -100}}, "gap_of_these_bands_eV": 0.83}, "ground_state": {"method": "r²SCAN", "program": "dft", "energy_above_hull_meV_per_atom": 30, "magnetic_order": "none"}, "notes_on_the_results": {"notes": ["The undoped crystal's own electrons and holes change the coefficient by 10 μV/K or more up to 10¹⁸ per cm³ at 900 K, and the second set's often at heavier doping and lower temperature too. Those values hang on the gap, and on giving electrons and holes the same relaxation time. r²SCAN usually makes a gap too narrow. HSE06 gives these bands a gap of 1.16 eV.", "The bands have a gap of 0.83 eV, against a gap of 0.83 eV without spin–orbit coupling.", "Within 0.3 eV of their bottom, the conduction bands have minima at Γ (one valley) and at a point near k = (0.66, 0.01, 0) (2 valleys, 0.11 eV higher). Here k is in the reciprocal axes of the conventional cell. Valleys with a barrier of under 15 meV between them count as one.", "The undoped values hang on the gap, and the coefficient above all on the assumption that electrons and holes have the same relaxation time. At 600 K they hold only for a perfect crystal, since a real one's defects can outnumber so few carriers. At 300 K the gap is too wide for the sums to give them.", "A null Seebeck coefficient at one doping is where the Fermi level would lie over 0.5 eV beyond the gap, which wasn't calculated.", "The highest power factor is sought among the dopings of 10¹⁷ to 10²¹ per cm³ that give the coefficient the carriers' own sign, and leave the Fermi level within 0.5 eV of the gap. At 300 K its coefficient is under 100 μV/K in size, so the carriers' own conduction of heat would leave a poor thermoelectric.", "The remaining notes are on the crystal's structure and ground state.", "At its size, the gap in r²SCAN is typically 20 to 40% too narrow, by our tests, and can be under half the real one."]}, "run_times": {"this_property": ["r²SCAN+SOC single point with band energies, 4 runs (6 atoms, 144 k-points): from 15 s (bands at 54 k-points) to 22 s (bands at 91 k-points) on 16 vCPUs (AMD EPYC), summing to 74 s.", "BoltzTraP2, band interpolation and Boltzmann transport (6 atoms, 10 bands, 452 irreducible k-points): 19 s on 4 vCPUs (Intel Xeon).", "BoltzTraP2, band interpolation and search for valleys (6 atoms, 10 bands, 452 irreducible k-points): 14 s on 4 vCPUs (Intel Xeon).", "Together these used 22 vCPU-minutes."]}}